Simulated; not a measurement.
{"formula": "AlPaTiO6", "space_group": "P-31c", "property": "electric field gradients and quadrupole couplings", "method": {"name": "r²SCAN", "program": "dft", "known_error": "In our tests on 74 crystals, 83 quadrupole couplings of various elements lay typically 10% from the measured ones, and within 25% four times in five, though small ones can be far off."}, "notes": ["The gradients are for atoms at rest. Vzz is the tensor's principal value of largest size. A coupling is the size of eQVzz/h, for the isotope's tabulated quadrupole moment Q (Stone, IAEA, INDC(NDS)-0833, 2021). The gradients are calculated with harder PAW data than usual, which can change the gradients at elements other than Pa by about a tenth.", "Spin–orbit coupling is left out, which can move the gradients at and beside Pa. In our tests it moved some heavy elements' by next to nothing, and Bi's in Bi₂Se₃ by over half.", "The remaining notes are on the crystal's structure and ground state.", "Few compounds of Pa have been made, so a missing competing phase is likelier than usual.", "Where empty 5f levels set the gap, that in r²SCAN can be far narrower than a hybrid functional's, and we haven't tested it against measurement.", "With spin–orbit coupling a gap in r²SCAN is usually too narrow, so it needn't be nearer the real one than the gap without."], "values": {"sites": {"Al": {"Vzz_1e21_V_per_m2": 0.098, "asymmetry": 0.0, "isotope": "27Al", "quadrupole_coupling_size_MHz": 0.346, "highest_NQR_line_MHz": 0.104}, "Pa": {"Vzz_1e21_V_per_m2": -23.1, "asymmetry": 0.0, "Vzz_axis": "along c"}, "Ti": {"Vzz_1e21_V_per_m2": 1.49, "asymmetry": 0.0, "isotope": "49Ti", "quadrupole_coupling_size_MHz": 8.88, "highest_NQR_line_MHz": 1.9}, "O": {"Vzz_1e21_V_per_m2": -2.4, "asymmetry": 0.64, "isotope": "17O", "quadrupole_coupling_size_MHz": 1.49, "highest_NQR_line_MHz": 0.418}}}, "structure": {"cell": {"a": 4.975, "c": 9.522}, "sites": [["Al", "2c", "1/3", "2/3", 0.25], ["Pa", "2b", 0, 0, 0], ["Ti", "2d", "2/3", "1/3", 0.25], ["O", "12i", 0.0078, 0.358, 0.1386]], "relaxed_in": "r²SCAN", "starting_structure": "a calculated one from the Alexandria database"}, "ground_state": {"method": "r²SCAN", "program": "dft", "energy_above_hull_meV_per_atom": 14, "magnetic_order": "none"}, "run_times": {"this_property": ["r²SCAN single point with electric field gradients (18 atoms, 256 k-points, 800 eV cutoff): 68 s on 4 vCPUs (Intel Xeon)."]}}